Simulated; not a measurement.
{"formula": "MgZn4O5", "space_group": "P3m1", "property": "phonon spectrum", "method": {"name": "harmonic phonons by finite displacements in r²SCAN", "program": "The DFT code for the forces and phonopy 4.13 for the dynamical matrices, with our own scripts for the force constants, their interpolation and the sums", "known_error": "In our tests of r²SCAN on insulators without moments, the highest optical frequency at Γ, without any longitudinal shift, was typically 1.3% from the measured one (91 crystals) and the entropy at 298 K 1.2% (62), with nine in ten within about 6 and 4%, but one soft polar mode was 30% too low. Those tests had phonopy's usual interpolation, and not this one, which hasn't been tested against measurement. It's least sure for the softest sound waves, which it can make too stiff or too soft, and so for the displacements, above all in layers, chains or molecules."}, "notes": ["The force constants are from frozen waves at 8 distinct wavevectors, on a superlattice that is at least 11 Å across.", "The LO–TO splitting is from Born charges and ε∞ found by perturbation theory with r²SCAN.", "The optical frequencies at Γ are without the shift of the longitudinal modes.", "The sums over the modes are given whether or not the crystal survives to each temperature, and leave out anharmonicity and thermal expansion.", "An instability between the calculated wavevectors could be missed, as could a weak one to a uniform strain.", "The Debye temperature is that of a Debye spectrum with the same mean frequency, and can lie far from the usual one, which rests on the sound waves.", "The remaining notes are on the crystal's structure and ground state.", "The gap of an oxide of Zn, Cd, In or tetravalent Sn in r²SCAN is often half the real one."], "values": {"has_imaginary_modes": false, "highest_frequency_cm-1": 648, "optical_frequencies_at_gamma_cm-1": [35, 35, 36, 36, 63, 63, 65, 65, 81, 81, 83, 86, 86, 87, 92, 92, 120, 120, 128, 128, 154, 165, 211, 230, 250, 301, 324, 397, 397, 400, 400, 401, 404, 404, 406, 406, 412, 412, 419, 419, 424, 424, 428, 428, 540, 542, 542, 542, 542, 542, 545, 549, 550, 555, 558, 614, 646], "highest_longitudinal_frequency_at_gamma_cm-1": 648, "frequencies_at_zone_boundary_cm-1": {"A": [18, 18, 18, 18, 41, 45, 51, 51, 51, 51, 73, 73, 77, 77, 88, 88, 91, 91, 120, 120, 123, 125, 128, 128, 183, 201, 234, 249, 301, 331, 397, 397, 400, 400, 404, 404, 406, 406, 412, 412, 419, 419, 424, 424, 428, 428, 540, 542, 542, 542, 542, 542, 546, 547, 551, 552, 554, 559, 646, 648], "M": [88, 96, 102, 106, 107, 113, 115, 117, 120, 124, 129, 132, 132, 137, 143, 160, 174, 209, 212, 213, 238, 249, 255, 259, 264, 264, 297, 307, 419, 425, 430, 433, 434, 438, 441, 445, 446, 451, 454, 462, 465, 470, 475, 478, 479, 493, 499, 509, 537, 542, 545, 545, 545, 546, 548, 548, 553, 554, 556, 559], "L": [89, 95, 105, 106, 108, 109, 117, 118, 118, 123, 129, 129, 132, 142, 146, 155, 176, 209, 212, 213, 239, 246, 257, 259, 263, 264, 297, 307, 419, 425, 430, 434, 434, 438, 440, 445, 446, 451, 454, 462, 465, 470, 475, 478, 479, 493, 499, 509, 537, 542, 545, 545, 545, 546, 548, 548, 553, 554, 556, 559]}, "dispersion_cm-1": {"(ζ, 0, 0)": {"ζ = 0": [0, 0, 0, 35, 35, 36, 36, 63, 63, 65, 65, 81, 81, 83, 86, 86, 87, 92, 92, 120, 120, 128, 128, 154, 165, 211, 230, 250, 301, 324, 397, 400, 400, 401, 403, 404, 405, 406, 412, 412, 419, 419, 424, 424, 428, 428, 498, 540, 542, 542, 542, 542, 545, 549, 550, 555, 558, 614, 620, 646], "ζ = 1/4*": [71, 76, 78, 79, 84, 89, 96, 98, 105, 107, 108, 112, 115, 139, 144, 160, 166, 170, 173, 176, 177, 188, 204, 218, 230, 237, 274, 280, 308, 314, 400, 411, 422, 425, 427, 430, 431, 438, 443, 445, 449, 452, 456, 460, 473, 485, 505, 506, 523, 532, 533, 545, 546, 548, 550, 561, 562, 581, 619, 632], "ζ = 1/2": [88, 96, 102, 106, 107, 113, 115, 117, 120, 124, 129, 132, 132, 137, 143, 160, 174, 209, 212, 213, 238, 249, 255, 259, 264, 264, 297, 307, 419, 425, 430, 433, 434, 438, 441, 445, 446, 451, 454, 462, 465, 470, 475, 478, 479, 493, 499, 509, 537, 542, 545, 545, 545, 546, 548, 548, 553, 554, 556, 559]}, "(ζ, ζ, 0)": {"ζ = 0": [0, 0, 0, 35, 35, 36, 36, 63, 63, 65, 65, 81, 81, 83, 86, 86, 87, 92, 92, 120, 120, 128, 128, 154, 165, 211, 230, 250, 301, 324, 397, 400, 400, 401, 403, 404, 405, 406, 412, 412, 419, 419, 424, 424, 428, 428, 498, 540, 542, 542, 542, 542, 545, 549, 550, 555, 558, 614, 620, 646], "ζ = 1/3": [102, 104, 111, 114, 135, 135, 138, 143, 149, 150, 154, 156, 164, 165, 173, 178, 181, 194, 233, 237, 244, 246, 251, 253, 286, 297, 335, 337, 391, 399, 436, 436, 443, 444, 453, 453, 464, 474, 481, 486, 486, 493, 497, 497, 502, 511, 518, 519, 520, 523, 524, 525, 527, 529, 530, 531, 534, 537, 567, 568], "ζ = 1/2": [88, 96, 102, 106, 107, 113, 115, 117, 120, 124, 129, 132, 132, 137, 143, 160, 174, 209, 212, 213, 238, 249, 255, 259, 264, 264, 297, 307, 419, 425, 430, 433, 434, 438, 441, 445, 446, 451, 454, 462, 465, 470, 475, 478, 479, 493, 499, 509, 537, 542, 545, 545, 545, 546, 548, 548, 553, 554, 556, 559]}, "(0, 0, ζ)": {"ζ = 0": [0, 0, 0, 35, 35, 36, 36, 63, 63, 65, 65, 81, 81, 83, 86, 86, 87, 92, 92, 120, 120, 128, 128, 154, 165, 211, 230, 250, 301, 331, 397, 397, 400, 400, 404, 404, 406, 406, 412, 412, 419, 419, 424, 424, 428, 428, 540, 542, 542, 542, 542, 542, 545, 549, 550, 552, 555, 559, 646, 648], "ζ = 1/4*": [9, 9, 21, 27, 27, 43, 43, 58, 58, 64, 70, 70, 80, 80, 87, 87, 92, 92, 105, 120, 120, 128, 128, 142, 175, 206, 232, 250, 301, 331, 397, 397, 400, 400, 404, 404, 406, 406, 412, 412, 419, 419, 424, 424, 428, 428, 540, 542, 542, 542, 542, 542, 545, 548, 551, 552, 555, 559, 646, 648], "ζ = 1/2": [18, 18, 18, 18, 41, 45, 51, 51, 51, 51, 73, 73, 77, 77, 88, 88, 91, 91, 120, 120, 123, 125, 128, 128, 183, 201, 234, 249, 301, 331, 397, 397, 400, 400, 404, 404, 406, 406, 412, 412, 419, 419, 424, 424, 428, 428, 540, 542, 542, 542, 542, 542, 546, 547, 551, 552, 554, 559, 646, 648]}}, "density_of_states": {"bin_width_cm-1": 40, "percent_of_modes": [0, 2, 13, 12, 5, 6, 5, 4, 1, 1, 10, 13, 7, 15, 3, 2, 0]}, "mean_frequency_cm-1": 336, "mean_frequency_by_element_cm-1": {"Mg": 362, "Zn": 185, "O": 451}, "debye_temperature_of_the_mean_frequency_K": 644, "widest_gap_cm-1": 0, "zero_point_energy_meV_per_atom": 62.4, "vibrational_free_energy_meV_per_atom": {"50 K": 62, "100 K": 60, "200 K": 51, "298 K": 33, "600 K": -57, "1000 K": -233}, "vibrational_entropy_J_per_K_mol_atoms": {"50 K": 1.4, "100 K": 5.4, "200 K": 13.5, "298 K": 20.6, "600 K": 35.8, "1000 K": 48.0}, "isochoric_heat_capacity_J_per_K_mol_atoms": {"50 K": 3.4, "100 K": 8.3, "200 K": 15.6, "298 K": 19.5, "600 K": 23.3, "1000 K": 24.3}, "isochoric_specific_heat_at_298_K_J_per_g_K": 0.534, "mean_on_site_force_constant_N_per_m": {"Mg": 221, "Zn": 176, "O": 206}, "rms_displacement_along_one_axis_at_298_K_Å": {"Mg": 0.079, "Zn": 0.085, "O": 0.082}, "rms_displacement_along_one_axis_at_0_K_Å": {"Mg": 0.05, "Zn": 0.043, "O": 0.054}, "rms_displacement_by_axis_at_298_K_Å": {"Mg": {"c": 0.086, "perpendicular to c": 0.075}, "Zn": {"c": 0.087, "perpendicular to c": 0.085}, "O": {"c": 0.085, "perpendicular to c": 0.081}}}, "structure": {"cell": {"a": 3.245, "c": 25.895}, "sites": [["Mg", "1a", 0, 0, 0], ["Mg", "1a", 0, 0, 0.1993], ["Zn", "1a", 0, 0, 0.3981], ["Zn", "1a", 0, 0, 0.5985], ["Zn", "1a", 0, 0, 0.799], ["Zn", "1b", "1/3", "2/3", 0.0984], ["Zn", "1b", "1/3", "2/3", 0.2978], ["Zn", "1b", "1/3", "2/3", 0.4983], ["Zn", "1b", "1/3", "2/3", 0.6988], ["Zn", "1b", "1/3", "2/3", 0.8992], ["O", "1a", 0, 0, 0.1229], ["O", "1a", 0, 0, 0.3215], ["O", "1a", 0, 0, 0.522], ["O", "1a", 0, 0, 0.7224], ["O", "1a", 0, 0, 0.9235], ["O", "1b", "1/3", "2/3", 0.0221], ["O", "1b", "1/3", "2/3", 0.2214], ["O", "1b", "1/3", "2/3", 0.4218], ["O", "1b", "1/3", "2/3", 0.6222], ["O", "1b", "1/3", "2/3", 0.8227]], "relaxed_in": "r²SCAN", "starting_structure": "a calculated one from the Materials Project"}, "ground_state": {"method": "r²SCAN", "program": "dft", "energy_above_hull_meV_per_atom": 22, "magnetic_order": "none"}, "notes_on_the_results": {"notes": ["For the interpolation, each force constant, apart from the dipoles' part, which is summed by Ewald's method, is shared among its pair's periodic images, with weights that fall as the seventh power of their distance, and the shares are then adjusted to meet Born and Huang's conditions of rotational invariance and zero stress. That leaves the modes at the superlattice's own wavevectors as they were calculated.", "The zone's boundary is listed only where a wave doubles the cell. The softest mode there has 79% of its kinetic energy on Zn and 20% on O, and moves the atoms mostly perpendicular to c.", "The spectrum has no gap wider than 6 cm⁻¹.", "The dispersion's lines are in the reciprocal axes of the conventional cell, and run from Γ up to the wave that doubles the primitive cell. A point with * is interpolated, which is least sure for the lowest branches, and can make a real mode imaginary, or an imaginary one real. At ζ = 0 the longitudinal modes have their shift for that direction."]}, "run_times": {"this_property": ["r²SCAN single point (20 atoms, 216 k-points): 34 s on 4 vCPUs (AMD EPYC).", "r²SCAN single point, 230 runs: from 19 s (20 atoms, 216 k-points) to 4.6 min (120 atoms, 36 k-points) on 16 vCPUs (AMD EPYC), summing to 6.4 h.", "r²SCAN DFPT permittivity and Born charges with their ground state (20 atoms, 144 k-points, further k-points of its own for the field's response): 56 s on 16 vCPUs (AMD EPYC).", "phonopy, phonon spectrum and thermal properties from given force constants (20 atoms): 6 s on 4 vCPUs (AMD EPYC).", "phonopy, phonon spectrum and thermal properties from given force constants (20 atoms): 42 s on 1 vCPU (Intel Xeon).", "phonopy, phonon density of states from given force constants (20 atoms): 15 s on 1 vCPU (Intel Xeon).", "phonopy, phonon dispersion from given force constants (20 atoms): 1 s on 1 vCPU (Intel Xeon).", "Together these used 102 vCPU-hours."]}}